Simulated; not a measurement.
{"formula": "Sc6CuZn5", "space_group": "Cmmm", "property": "Bader charges", "method": {"name": "r²SCAN, with Bader's analysis of the density", "program": "our DFT code", "known_error": "In our tests on over 100 crystals, our DFT code's and VASP's mean charges of an element differed by 0.01 e in the median, and by about 0.3 e at most, in perchlorates, where our DFT code's match a calculation with all the electrons."}, "notes": ["A Bader charge is not an oxidation state: in a salt it's usually smaller, and in an alloy it also counts how the atoms share the space.", "Our own script averages the atoms' charges, and gives any maximum of the density on a bond between two like atoms of a non-metal or metalloid to those atoms.", "Electrons between the atoms, as in an electride, count as an atom's unless the density has a maximum there."], "values": {"mean_charges_e": {"Sc": 1.46, "Cu": -1.6, "Zn": -1.43}, "mean_basin_volumes_Å3": {"Sc": 12.2, "Cu": 23.9, "Zn": 24.4}}, "structure": {"cell": {"a": 4.69, "b": 14.061, "c": 6.632}, "sites": [["Sc", "4k", 0, 0, 0.2448], ["Sc", "8n", 0, 0.3356, 0.2472], ["Cu", "2b", 0.5, 0, 0], ["Zn", "2c", 0.5, 0, 0.5], ["Zn", "4i", 0, 0.1689, 0], ["Zn", "4j", 0, 0.1681, 0.5]], "relaxed_in": "r²SCAN", "starting_structure": "a calculated one from the Alexandria database"}, "ground_state": {"method": "r²SCAN", "program": "our DFT code", "energy_above_hull_meV_per_atom": 4, "magnetic_order": "none"}, "run_times": {"this_property": ["Our DFT code, r²SCAN single point with Bader charges (12 atoms, 432 k-points): 15 s on 16 vCPUs (AMD EPYC)."]}}